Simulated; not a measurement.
{"formula": "C12H10N2S2", "space_group": "P2_1", "property": "spin–orbit splittings at the band edges", "method": {"name": "r²SCAN with spin–orbit coupling", "program": "dft", "known_error": "In our tests on 11 semiconductors with no atom heavier than tellurium, r²SCAN's split-off energies were typically 5% under the measured ones (in Carrier and Wei, arXiv:cond-mat/0403409), while its gaps are usually too narrow, and its spin splittings have had only one test against measurement (Sakano et al., arXiv:1205.3005)."}, "notes": ["The bands, and so the gap, were made self-consistent with spin–orbit coupling, with no atom moved.", "Coordinates of k are in the reciprocal axes of the conventional cell.", "The remaining notes are on the crystal's structure and ground state.", "In a crystal of molecules, the gap in r²SCAN+rVV10 was typically 35 to 45% narrower than by G₀W₀ in our tests."], "structure": {"cell": {"a": 5.431, "b": 7.451, "c": 13.935, "beta": 97.55}, "sites": [["C", "2a", 0.0211, 0, 0.2273], ["C", "2a", 0.0527, 0.8991, 0.0452], ["C", "2a", 0.0927, 0.9795, 0.3311], ["C", "2a", 0.1242, 0.8527, 0.4964], ["C", "2a", 0.1741, 0.1082, 0.1662], ["C", "2a", 0.1984, 0.4056, 0.9184], ["C", "2a", 0.2095, 0.3973, 0.2656], ["C", "2a", 0.2876, 0.2761, 0.2011], ["C", "2a", 0.3069, 0.0302, 0.3893], ["C", "2a", 0.3247, 0.9579, 0.4837], ["C", "2a", 0.3561, 0.5542, 0.2754], ["C", "2a", 0.4545, 0.0504, 0.7807], ["H", "2a", 0.0322, 0.899, 0.9662], ["H", "2a", 0.0491, 0.375, 0.3026], ["H", "2a", 0.0887, 0.7807, 0.5605], ["H", "2a", 0.1517, 0.775, 0.0699], ["H", "2a", 0.3015, 0.5259, 0.9461], ["H", "2a", 0.3115, 0.2896, 0.9438], ["H", "2a", 0.3251, 0.6661, 0.3219], ["H", "2a", 0.3163, 0.1536, 0.786], ["H", "2a", 0.4491, 0.1125, 0.3641], ["H", "2a", 0.4789, 0.9816, 0.5397], ["N", "2a", 0.1624, 0.4066, 0.8134], ["N", "2a", 0.1993, 0.0546, 0.0803], ["S", "2a", 0.0861, 0.3403, 0.6059], ["S", "2a", 0.4586, 0.8583, 0.8474]], "relaxed_in": "r²SCAN+rVV10", "starting_structure": "a measured one from the Crystallography Open Database"}, "values": {"r²SCAN_gap_without_the_coupling_eV": 2.52, "r²SCAN_gap_with_the_coupling_eV": 2.52, "valence_top_at": "zone-boundary point k = (0.5, 0, −0.5)", "conduction_bottom_at": "zone-boundary point k = (0, 0.5, 0)", "valence_spin_splitting_meV": 0, "valence_spin_splitting_coefficient_α_eV_Å": "under 0.05", "conduction_spin_splitting_meV": 0}, "ground_state": {"method": "r²SCAN+rVV10", "program": "dft", "energy_above_hull_meV_per_atom": 268, "magnetic_order": "none"}, "notes_on_the_results": {"notes": ["Without the coupling, neither edge is a threefold level that lies clear of the other bands, so no split-off energy is given.", "Spins at the valence edge: the band's two branches lie within 1 meV of each other. Near the zone-boundary point k = (0.5, 0, −0.5) they have no splitting that is linear in k, or one with a coefficient under 0.05 eV Å. The fit gives about 0.008, which is too small to be resolved here.", "Spins at the conduction edge: the band's two branches lie within 1 meV of each other. At the zone-boundary point k = (0, 0.5, 0) the level is fourfold, or nearly, so no one linear coefficient describes it."]}, "run_times": {"this_property": ["r²SCAN single point, 2 runs (52 atoms): 10 s (24 k-points) and 16 s (72 k-points) on 16 vCPUs.", "r²SCAN single point with band energies, 3 runs (52 atoms, 24 k-points): from 9 s (bands at 10 k-points) to 23 s (bands at 56 k-points) on 16 vCPUs (AMD EPYC), summing to 51 s.", "r²SCAN+SOC single point with band energies (52 atoms, 24 k-points, with a search for the band edges over many further k-points): 97 s on 16 vCPUs (AMD EPYC).", "Together these used 46 vCPU-minutes."]}}